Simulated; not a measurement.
{"title": "A matched pair for the selective deposition of Ru: RuO₄, with IMe as the inhibitor, on TiN(100) and on Si₃N₄", "precursor": "RuO₄ [ruthenium tetroxide]", "inhibitor": "IMe [1,3-dimethylimidazol-2-ylidene]", "co-reactant": "H₂ [hydrogen]", "series": ["Selective deposition: RuO₄ [ruthenium tetroxide], after each inhibitor, on two surfaces. The first is bare TiN(100), and the second is amorphous Si₃N₄ with 4.3 NH₂ and 4.3 NH per nm²"], "method": "Plane-wave PAW DFT, on periodic slabs. Learned potentials quenched any glass and proposed the poses and paths, and r²SCAN+rVV10 refined the lowest, so it gives the structures, bond lengths and charges. The other functionals' energies are single points on those structures, with hybrids only where the slab has a gap. A lower pose or path may exist, and only a few sorts of first reaction were searched. On a layer those were up to three sorts at what is left of the surface, and one attack on the inhibitor.", "known_errors": "Such calculations failed our test of whether they predict a measured selectivity. A kinetic rule, which we fixed beforehand, turned their energies into a call of growth on one surface, on the other, or with no selectivity. It was right for 22 of 50 published cases (44%), where always saying “no selectivity” is right for 25. Of the 25 selective cases it got 6 and had 3 backwards, and it called 9 of the other 25 selective. Where all the functionals agreed it was right for 19 of 38. On 24 further cases it got 11, as does that same guess. This tests the slabs, the energies and that rule together, and says nothing of any one energy's accuracy. The simpler comparisons of rates that are given here weren't tested themselves, and neither they nor the methods' agreement should be read as a forecast of whether or where a film grows. Each surface is one small, ideal patch, which is taken to stay as it is. A rate is that of the most reactive site that was found, however scarce, so a face with few such sites can seem as reactive as one with many. Steps, grain boundaries, dirt, later reactions, the precursor's decomposition in the gas and the growth of nuclei are left out, so a ratio of first steps' rates isn't a film's selectivity. This method's transition states missed our check against measurements: r²SCAN+rVV10 put 18 of 19, mostly of small molecules on silicon and metals, lower against the gas than experiments do, and was off by 0.38 eV on average (76% of their mean size, or 3.7 decades in a rate at 250 °C), and rev-vdW-DF2 by 0.30 eV (59%). A second check judged r²SCAN+rVV10's mean errors by pass marks that we fixed beforehand. Its measurements are mostly of small molecules, and its desorptions mostly of weakly bound ones, near 200 K. The 55 free-energy barriers to desorption from metals were 22% off, mostly too high, which passes, but is no better than guessing one value for all (rev-vdW-DF2 was 30% off, mostly too low, and misses). Without Au and Ag r²SCAN+rVV10's error is 32%, which would miss. The 31 on bare oxides and graphite were 18% off, which passes (rev-vdW-DF2 was 29% off, and misses). The 20 prefactors of desorption were 1.5 decades off, mostly too high, which only just passes, but is no better than guessing one value for all. The 16 free-energy barriers to a first reaction on metals were 26% off, mostly too low, which misses (rev-vdW-DF2 was 26% off, mostly too low, and misses). The 14 free-energy barriers to a layer's decomposition on metals were 51% off, mostly too high, which misses, and is no better than guessing one value for all (rev-vdW-DF2 was 50% off, and misses). The worst was four times too high, in a perfect layer that left its fragments no free site, and 3 more layers gave no value. The 10 chances that a precursor reacts at a collision were 4.2 decades off, too high in 8, which misses, and is no better than guessing one value for all (rev-vdW-DF2 was 4.0 decades off, too high in 8, and misses). About half of those references are our estimates from the dose that saturates a face, whereas the calculation is for its best site. The 12 chances that H₂ or CH₄ reacts at a collision with a metal were 1.6 decades off, too high in 12, which passes (rev-vdW-DF2 was 1.0 decades off, too high in 10, and passes). The 43 full layers' densities were 27% off, which misses. On metals the outcome was right for 42 of 43 molecules that react on heating, and 18 of 27 that leave whole, which misses. Another 5 of its slowest cases hadn't ended. No rate was checked for a precursor of Mo, Ru or Hf, on a native oxide, or for any precursor on a layer. The Si₃N₄ slab isn't in its lowest form. The values here count from the slab as it was prepared, unless they say otherwise.", "definitions": "Energies are electronic ones, in eV, with no zero-point term. A binding energy, a top and a reaction energy count from the surface and the molecule apart, and are negative where they lie lower. A reaction's top is its highest saddle, or what stands in for one, and its products may lie higher still. Its barrier is that top above the whole molecule's bound state, as it's given. No barrier was searched between that state and the gas or a path's start, so the desorption barrier is taken as the binding's size. A reaction's values are those of the site where its path was followed, and its product may lie lower at another. A table of the fastest reaction's rates takes each method's own fastest at each temperature. But on a layer each reaction's way in from the gas was followed too, and gives the top where it's the harder step. A layer's loss counts from the intact layer, with any co-reactant apart. It's that of one of the better-held molecules, so a weaker one may go sooner, and the last ones later. A method that has no value for it is given r²SCAN+rVV10's in the fates. Those and the uptakes are a freshly dosed layer's, before any co-reactant. A star marks what is bound to the surface, and ·H a molecule or ligand that has taken up a hydrogen.", "rates": {"about": "Rates are by transition-state theory, from each named method's energies on r²SCAN+rVV10's structures, with a value for each temperature. The spread is the range of the methods' logarithms. rev-vdW-DF2 and optB88-vdW are close kin, so their agreement shows little. Gases are ideal, with their translation, rigid rotation, symmetry number and spin. Calculated vibrations are r²SCAN+rVV10's harmonic ones, of the whole molecule and of the surface's light atoms that it engages. A small imaginary one counts as real, and any under 50 cm⁻¹ is raised to that. Vibrations from the clean face are r²SCAN+rVV10's harmonic ones for the same sort of state without the inhibitor, so they leave out any entropy that crowding takes. Estimated vibrations come from a rule of ours, which turns a gas's rigid motions into soft vibrations and is fitted to calculated ones, so their prefactors are only typical ones. On 919 calculated states, most of them outside that fit, it misses the free energy's thermal part by 12% on average (about 13-fold in a rate at 280 °C), and by far more with bulky ligands, so it's shifted to match a like calculated state where there is one. Every site is taken to cover 0.2 nm², to match the calculated one, to ignore its neighbours and to trap each molecule that strikes it while it's empty. Desorption follows from that by detailed balance. “At once” marks a constant over kT/h, about 10¹³ s⁻¹, where this theory fails and no spread is given. A reaction's rate is how fast an unreacted site is converted for good, if that were its only reaction. A product can fall back until its by-product leaves, or until a further step uses it up, which is assumed to take a second. Only the time that a site spends unreacted is counted, so a rate can exceed that step's. A layer's group that leaves as a molecule counts as lost only once it's in the gas. An H atom that splits off an arriving molecule on a metal is assumed not to return. The rate includes the wait for a molecule, so it can't exceed the collisions, and methods that all reach that limit may still differ on the barrier. Tunnelling, other conformers and a weakly bound molecule's free gliding are left out, so the spread isn't the whole error. These are single steps on an ideal face, and not rates of growth.", "celsius": [150, 250, 350], "pressures_Pa": {"precursor": 10, "inhibitor": 100, "co-reactant": 100}}, "surfaces": {"TiN(100)": {"is": "bare TiN(100)", "work_function_eV": {"r²SCAN+rVV10": 2.79}}, "Si₃N₄": {"is": "amorphous Si₃N₄ with 4.3 NH₂ and 4.3 NH per nm²", "note": "This is one patch of 1.2 nm² of one glass, whose sites differ from each other and from other patches'. Its top has tetrahedra that share an edge, which may be unusually reactive.", "slab's_band_edges_from_the_vacuum_eV": {"r²SCAN+rVV10": {"highest_filled": -4.53, "lowest_empty": -0.76}, "HSE06-D3(BJ)": {"highest_filled": -5.15, "lowest_empty": -0.75}}}}, "precursor_on_the_clean_surfaces": {"TiN(100)": {"cell": "1.16 nm², 104 atoms before the gas, 3×3 k-points and 540 eV", "doubts": ["Some of these results are doubtful; see the notes after them."], "whole_molecule": {"held_by": "4 bonds between its O and the face's Ti and 1 bond between its Ru and the face's N", "shortest_distances_Å": {"its O to the face's Ti": 1.73, "its Ru to the face's N": 1.98}, "its_most_stretched_bond": "Ru–O, by 22%", "bader_charge_of_the_bound_molecule_e": -2.63, "binding_energy_eV": {"r²SCAN+rVV10": -8.75, "rev-vdW-DF2": -7.29, "optB88-vdW": -7.72, "spread": "1.46 eV (17%)"}, "vibrations": "calculated", "desorption": {"log10_rate_constant_per_second": {"r²SCAN+rVV10": [-85.8, -66.1, -52.7], "rev-vdW-DF2": [-68.4, -51.9, -40.8], "optB88-vdW": [-73.5, -56.1, -44.3], "spread": [17.4, 14.2, 11.9]}}}, "fastest_reaction_by_r²SCAN+rVV10_at_250_C": {"equation": "RuO₄ → RuO₂* + O* + O*, in which further bonds part too", "doubts": ["Some of these results are doubtful; see the notes after them."], "sort": "scission of its Ru–O bond", "lengths_at_its_top_Å": {"Ru–O, parting": 2.93}, "bader_charge_of_the_gas's_atoms_at_its_end_e": -3.13, "reaction_energy_eV": {"r²SCAN+rVV10": -7.85, "rev-vdW-DF2": -6.43, "optB88-vdW": -6.95, "spread": "1.42 eV (18%)"}, "vibrations": "calculated", "notes_on_the_results": {"doubts": ["By r²SCAN+rVV10 at 250 °C its product mostly falls back, so its rate rests on the assumed further step, and would be higher if that is quicker.", "One of its bonds parts where no saddle was located, so its saddle is that of another stage.", "Bonds other than its own changed too, and the energies include that."]}}, "notes_on_the_results": {"doubts": ["The bound molecule has a bond far longer than in the gas (Ru–O, by 22%), so it's only loosely called whole."]}}, "Si₃N₄": {"cell": "1.16 nm², 105 atoms before the gas, 1×1 k-points and 540 eV", "doubts": ["Some of these results are doubtful; see the notes after them."], "whole_molecule": {"held_by": "2 bonds between its O and the face's Si and 2 bonds between its Ru and the face's N", "shortest_distances_Å": {"its O to the face's Si": 1.71, "its Ru to the face's N": 2.25}, "its_most_stretched_bond": "Ru–O, by 12%", "bader_charge_of_the_bound_molecule_e": -1.37, "binding_energy_eV": {"r²SCAN+rVV10": -1.02, "rev-vdW-DF2": -0.7, "optB88-vdW": -0.89, "HSE06-D3(BJ)": -0.78, "spread": "0.32 eV (31%)"}, "vibrations": "calculated", "desorption": {"log10_rate_constant_per_second": {"r²SCAN+rVV10": [6.9, 9.0, 10.4], "rev-vdW-DF2": [10.8, 12.2, 13.1], "optB88-vdW": [8.5, 10.3, 11.5], "HSE06-D3(BJ)": [9.8, 11.4, 12.4], "spread": [3.9, 3.2, 2.7]}}}, "fastest_reaction_by_r²SCAN+rVV10_at_250_C": {"equation": "RuO₄ → RuO₄*, with new covalent bonds", "doubts": ["Some of these results are doubtful; see the notes after them."], "sort": "a reaction in which the face's Si–N bond parts", "lengths_at_its_top_Å": {"Si–N, parting": 2.58, "O–N, forming": 2.94, "O–Si, forming": 3.66}, "bader_charge_of_the_gas's_atoms_at_its_end_e": -1.26, "reaction_energy_eV": {"r²SCAN+rVV10": -1.44, "rev-vdW-DF2": -0.91, "optB88-vdW": -1.12, "HSE06-D3(BJ)": -1.99, "spread": "1.08 eV (75%)"}, "vibrations": "calculated and estimated", "notes_on_the_results": {"doubts": ["Its top has no imaginary vibration among the atoms that were moved, so it's very flat, or needs more of the face to move.", "Its reaction energy is that of a lower form of the product, to which no way was calculated."]}}, "other_reactions": [{"equation": "N–H* + RuO₄ → N–RuO₃(OH)*", "doubts": ["Some of these results are doubtful; see the notes after them."], "r²SCAN+rVV10": {"reaction_energy_eV": -0.33}, "notes_on_the_results": {"doubts": ["At 250 °C its product mostly falls back.", "The total spin changes on its way, and that crossing wasn't calculated.", "A path with a saddle 0.94 eV lower was passed over, for its poorer product or its other stages."]}}], "notes_on_the_results": {"doubts": ["In r²SCAN+rVV10 both the bound molecule and the face have gained spin, so an electron has probably moved between them, and the binding includes that.", "D3's coefficients for Ru switch near these structures, by a step of about 0.11 eV for each such atom, so HSE06-D3(BJ)'s values are less sure.", "The program warned of the electronic state or energy of the bound molecule (changed order)."]}}}, "inhibitor_on_the_clean_surfaces": {"TiN(100)": {"cell": "1.16 nm², 104 atoms before the gas, 3×3 k-points and 510 eV", "whole_molecule": {"held_by": "1 bond between its C and the face's Ti", "shortest_distances_Å": {"its C to the face's Ti": 2.3}, "bader_charge_of_the_bound_molecule_e": -0.02, "binding_energy_eV": {"r²SCAN+rVV10": -1.58, "rev-vdW-DF2": -1.41, "optB88-vdW": -1.52, "spread": "0.17 eV (11%)"}, "vibrations": "calculated", "desorption": {"log10_prefactor_per_second_at_250_C": 17.7, "log10_rate_constant_per_second": {"r²SCAN+rVV10": [0.2, 3.6, 5.8], "rev-vdW-DF2": [2.3, 5.3, 7.2], "optB88-vdW": [0.9, 4.1, 6.3], "spread": [2.1, 1.7, 1.4]}}}, "fastest_reaction_by_r²SCAN+rVV10_at_250_C": {"equation": "IMe → C₅H₇N₂* + H*, by C–H scission, on the face's metal atoms", "sort": "scission of one of its C–H bonds on the face's metal atoms", "lengths_at_its_top_Å": {"C–H, parting": 1.63}, "bader_charge_of_the_gas's_atoms_at_its_end_e": -1.05, "reaction_energy_eV": {"r²SCAN+rVV10": -1.42, "rev-vdW-DF2": -1.03, "optB88-vdW": -1.26, "spread": "0.39 eV (27%)"}, "vibrations": "calculated", "log10_prefactor_per_second_at_250_C": 12.6}, "other_reactions": [{"equation": "IMe → C₅H₈N₂*, with new covalent bonds", "r²SCAN+rVV10": {"reaction_energy_eV": -1.38}, "notes_on_the_results": {"doubts": ["At 250 °C its product mostly falls back."]}}, {"equation": "IMe → C₅H₇N₂* + H*, by C–H scission, with the H going to the face's N", "r²SCAN+rVV10": {"reaction_energy_eV": -0.83}, "notes_on_the_results": {"doubts": ["At 250 °C its product mostly falls back."]}}]}, "Si₃N₄": {"cell": "1.16 nm², 105 atoms before the gas, 1×1 k-points and 510 eV", "whole_molecule": {"held_by": "2 hydrogen bonds between its C and the face's H", "shortest_distances_Å": {"its C to the face's H": 2.24}, "bader_charge_of_the_bound_molecule_e": 0.03, "binding_energy_eV": {"r²SCAN+rVV10": -0.96, "rev-vdW-DF2": -0.89, "optB88-vdW": -1.07, "HSE06-D3(BJ)": -1.02, "ωB97M-V": -1.01, "spread": "0.18 eV (19%)"}, "vibrations": "calculated", "desorption": {"log10_prefactor_per_second_at_250_C": 16.3, "log10_rate_constant_per_second": {"r²SCAN+rVV10": [6.3, 8.3, 9.5], "rev-vdW-DF2": [7.1, 8.9, 10.1], "optB88-vdW": [4.9, 7.1, 8.6], "HSE06-D3(BJ)": [5.6, 7.7, 9.0], "ωB97M-V": [5.6, 7.7, 9.1], "spread": [2.2, 1.8, 1.5]}}}, "fastest_reaction_by_r²SCAN+rVV10_at_250_C": {"equation": "N–H* + IMe → N* and (IMe·H)*", "doubts": ["Some of these results are doubtful; see the notes after them."], "sort": "protonation of its carbene by the face's N–H", "lengths_at_its_top_Å": {"N–H, parting": 1.42, "H–C, forming": 1.3}, "bader_charge_of_the_gas's_atoms_at_its_end_e": 0.49, "reaction_energy_eV": {"r²SCAN+rVV10": -0.59, "rev-vdW-DF2": -0.55, "optB88-vdW": -0.71, "HSE06-D3(BJ)": -0.63, "ωB97M-V": -0.56, "spread": "0.16 eV (27%)"}, "vibrations": "calculated", "log10_prefactor_per_second_at_250_C": 11.3, "notes_on_the_results": {"doubts": ["By r²SCAN+rVV10 at 250 °C its product mostly falls back, so its rate rests on the assumed further step, and would be higher if that is quicker."]}}}}, "inhibitor_layers": {"TiN(100)": {"form": "a layer of C₅H₇N₂ from IMe, held by C–Ti bonds (IMe → C₅H₇N₂* + ½ H₂)", "molecules_in_the_cell": 6, "molecules_per_nm2": 3.4, "height_Å": 5.4, "bonds_to_the_face": {"C–Ti": {"for_each_molecule": 2.0, "mean_Å": 2.24}}, "share_of_the_face_hidden_from_above": 0.92, "widest_opening_from_above_Å": 2.7, "widest_opening_with_one_missing_Å": 3.2, "energy_of_adding_the_first_eV": {"r²SCAN+rVV10": -1.47, "rev-vdW-DF2": -1.22, "optB88-vdW": -1.38, "spread": "0.25 eV (17%)"}, "loss_by_H₂": {"equation": "C₅H₇N₂* + H₂ → IMe + H*", "doubts": ["Some of these results are doubtful; see the notes after them."], "note": "In r²SCAN+rVV10 its top is crossed far faster than this, and the rate is set by the escape of what leaves.", "reaction_energy_with_the_by_product_adsorbed_eV": {"r²SCAN+rVV10": 0.13, "rev-vdW-DF2": 0.18, "optB88-vdW": 0.18, "spread": "0.05 eV (38%)"}, "reaction_energy_with_the_by_product_in_the_gas_eV": {"r²SCAN+rVV10": 1.91, "rev-vdW-DF2": 1.74, "optB88-vdW": 1.98, "spread": "0.24 eV (13%)"}, "vibrations": "calculated", "log10_rate_per_molecule_per_second": {"r²SCAN+rVV10": [-13.3, -8.8, -5.8], "rev-vdW-DF2": [-11.1, -7.1, -4.5], "optB88-vdW": [-14.0, -9.4, -6.3], "spread": [2.9, 2.3, 1.8]}, "notes_on_the_results": {"doubts": ["A stretch of its way has no located saddle, and a higher one may lie there."]}}}, "Si₃N₄": {"no_layer": "No layer was built, since by r²SCAN+rVV10 the whole molecule leaves within a second even at 100 °C, and no reaction that was found would leave a lasting product within an hour at 1 kPa and up to 400 °C."}}, "precursor_on_a_full_layer": {"TiN(100)": {"note": "These take the layer as given, though r²SCAN+rVV10 doesn't show it to stay at 150 °C.", "cell": "1.78 nm², with 244 atoms in the slab and its layer, 2×2 k-points and a cutoff of 540 eV", "not_searched": ["No further reaction was searched, since in the learned potential the precursor reacts freely with the face itself."], "whole_molecule": "No adsorbed state in which it stays whole is given.", "notes_on_the_results": {"doubts": ["No sound bound state of the whole precursor was found."]}}}, "precursor_on_a_layer_with_one_molecule_missing": {"TiN(100)": {"note": "These take the layer as given, though r²SCAN+rVV10 doesn't show it to stay at 150 °C.", "cell": "1.78 nm², with 230 atoms in the slab and its layer, 2×2 k-points and a cutoff of 540 eV", "not_searched": ["No further reaction was searched, since in the learned potential the precursor reacts freely with the face itself."], "whole_molecule": {"held_by": "bonding of its O to the face's Ti", "shortest_distances_Å": {"its O to the face's Ti": 1.78}, "height_of_its_Ru_above_the_undisturbed_layer's_highest_heavy_atom_Å": -1.8, "bader_charge_of_the_bound_molecule_e": -2.17, "binding_energy_eV": {"r²SCAN+rVV10": -7.4, "rev-vdW-DF2": -6.17, "optB88-vdW": -6.66, "spread": "1.23 eV (17%)"}, "vibrations": "estimated", "desorption": {"log10_prefactor_per_second_at_250_C": 17.8, "log10_rate_constant_per_second": {"r²SCAN+rVV10": [-70.1, -53.3, -41.9], "rev-vdW-DF2": [-55.5, -41.4, -31.9], "optB88-vdW": [-61.2, -46.1, -35.9], "spread": [14.6, 11.9, 10.0]}}}, "fastest_reaction_by_r²SCAN+rVV10_at_250_C": {"equation": "RuO₄ → RuO₃* + O*", "doubts": ["Some of these results are doubtful; see the notes after them."], "sort": "scission of its Ru–O bond", "reaction_energy_eV": {"r²SCAN+rVV10": -8.97, "rev-vdW-DF2": -7.46, "optB88-vdW": -7.96, "spread": "1.51 eV (17%)"}, "vibrations": "from the clean face and estimated", "notes_on_the_results": {"doubts": ["A constrained structure stands in for its transition state, so its rate is rough.", "No top was located before its product, and none is given. A constrained structure beyond that product stands in for one in its rates, which would be about the same without it.", "Other bonds changed too, or an inhibitor was pushed up, and the energies include that."]}}}}, "comparison": {"about": "These are calculated steps on ideal slabs, and no forecast of whether or where a film grows, even where the methods agree. A rule that we built on such steps called 22 of 50 published cases of selective deposition rightly (44%), where always saying “no selectivity” gets 25. What follows comes from the same states as the rates above. The precursor's uptake is how often an empty site gains it for at least a second. Where the bound molecule stays that long, every collision is assumed to count, less any that a calculated saddle before that state turns back. Otherwise it's the collisions times the chance of its likeliest reaction that leaves its central atom there. It has a range where a product can fall back or carry that atom off, or where the whole molecule, if it ignored its neighbours, would fill most sites but leaves within a second, as the further step that uses that state up takes a second or no time. Where r²SCAN+rVV10 has a by-product leave within that second, its calculated exit is the further step, and gives no range. By our own criterion the inhibitor stays where a lone molecule takes the layer's form within 100 s at 100 Pa, and then can't return to the gas within a second. A form that loses an H to a metal, or an acidic one to a bare metallic nitride's N or a metal's adsorbed O (whose hop to the metal is assumed), stays instead unless it's over 0.2 eV uphill in free energy, with that H adsorbed or gone as H₂ at 0.1 Pa, and always where we lack the H's energy. The layer is then taken to be complete, unless heat removes one of its molecules, or takes one over the top of a scission on a metal (other than a β hydrogen's), within a second, which may only thin it, and the precursor then has no rate. Nor has it where a form that wouldn't last crosses such a top, or loses one of two fragments other than H, sooner than it returns to the gas. Otherwise, where no form stays the surface is taken to be clean, though a few molecules may still break there, and where only another form does, whose layer wasn't calculated, the precursor has no rate. A layer is full by our own cut-off on what a further molecule gains, and a missing molecule's site is as it was before the inhibitor came. Further bonds, cross-links and reactions of a molecule's leftover ligands are left out, and only a few sorts of loss were searched. A form that has given off a by-product is assumed not to return, though on a hydroxylated oxide it might, by taking a neighbouring OH's proton.", "the_inhibitor's_fate": {"TiN(100)": {"note": "These leave out its decomposition, which has no calculated rate.", "r²SCAN+rVV10": ["reacts too slowly to stay", "stays unless it decomposes", "stays unless it decomposes"], "rev-vdW-DF2": ["reacts too slowly to stay", "stays unless it decomposes", "stays unless it decomposes"], "optB88-vdW": ["reacts too slowly to stay", "stays unless it decomposes", "stays unless it decomposes"]}, "Si₃N₄": {"r²SCAN+rVV10": ["doesn't stay", "doesn't stay", "doesn't stay"], "rev-vdW-DF2": ["doesn't stay", "doesn't stay", "doesn't stay"], "optB88-vdW": ["doesn't stay", "doesn't stay", "doesn't stay"], "HSE06-D3(BJ)": ["doesn't stay", "doesn't stay", "doesn't stay"], "ωB97M-V": ["doesn't stay", "doesn't stay", "doesn't stay"]}}, "log10_of_the_precursor's_uptake_on_TiN(100)_over_that_on_Si₃N₄": {"without the inhibitor": {"r²SCAN+rVV10": ["7.5 to 10.4", "6.9 to 9.2", "6.4 to 8.4"], "rev-vdW-DF2": [9.5, 9.0, "7.8 to 10.1"], "optB88-vdW": [7.9, 7.3, "6.7 to 8.4"], "spread": [2.5, 2.1, 1.7]}}, "at_250_C": {"the inhibitor": "By r²SCAN+rVV10, on TiN(100) the inhibitor stays unless it decomposes, and on Si₃N₄ it doesn't stay. On TiN(100) no rate is given for the layer's loss by heat.", "without the inhibitor": "By r²SCAN+rVV10, on TiN(100) the precursor binds by 8.8 eV and stays, and is assumed to be taken up at every collision, which is an upper limit, as any barrier on its way in is left out. On TiN(100) its bound state already has a bond far longer than in the gas, and so is partly reacted. On Si₃N₄ the precursor is taken up by reacting (RuO₄ → RuO₄*, with new covalent bonds), at about 10^-5 s⁻¹, or at about 10^-3 s⁻¹ if the product of another path (N–H* + RuO₄ → N–RuO₃(OH)*), which can fall back, is used up at once. Its calculated uptake is at least tenfold faster on TiN(100) by all 3 methods."}}, "run_times": {"about": "Measured hours of all the calculations that this pair draws on, most of which other records share. A card is a GPU.", "programs": ["dft", "dft", "PET-MAD-S 1.6.0", "dft-python", "simple-dftd3 1.7"], "r²SCAN+rVV10": {"core_hours": 1527.33}, "rev-vdW-DF2": {"core_hours": 128.5}, "optB88-vdW": {"core_hours": 180.86}, "HSE06-D3(BJ)": {"core_hours": 0.14, "card_hours": 0.1}, "ωB97M-V": {"core_hours": 0.25, "card_hours": 0.05}, "searches, and other runs": {"core_hours": 400.52, "card_hours": 0.14}}}